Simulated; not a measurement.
{"formula": "Li2BaCu2P2", "space_group": "R-3m", "property": "electric field gradients and quadrupole couplings", "method": {"name": "r²SCAN", "program": "dft", "known_error": "In our tests on 74 crystals, 83 quadrupole couplings of various elements lay typically 10% from the measured ones, and within 25% four times in five, though small ones can be far off."}, "notes": ["The gradients are for atoms at rest. Vzz is the tensor's principal value of largest size. A coupling is the size of eQVzz/h, for the isotope's tabulated quadrupole moment Q (Stone, IAEA, INDC(NDS)-0833, 2021)."], "caution": "Some of these results are doubtful; see the notes after them.", "structure": {"cell": {"a": 4.09, "c": 25.208}, "sites": [["Li", "6c", 0, 0, 0.1394], ["Ba", "3a", 0, 0, 0], ["Cu", "6c", 0, 0, 0.4317], ["P", "6c", 0, 0, 0.2412]], "relaxed_in": "r²SCAN", "starting_structure": "a guess, made by putting other elements into another crystal's structure, and relaxing or resizing it with learned potentials"}, "values": {"sites": {"Li": {"Vzz_1e21_V_per_m2": -0.01}, "Ba": {"Vzz_1e21_V_per_m2": -10.6, "asymmetry": 0.0, "isotope": "137Ba", "quadrupole_coupling_size_MHz": 60.8, "highest_NQR_line_MHz": 30.4}, "Cu": {"Vzz_1e21_V_per_m2": 9.61, "asymmetry": 0.0, "Vzz_axis": "along c", "isotope": "63Cu", "quadrupole_coupling_size_MHz": 51.1, "highest_NQR_line_MHz": 25.6}, "P": {"Vzz_1e21_V_per_m2": -2.0, "asymmetry": 0.0}}}, "ground_state": {"method": "r²SCAN", "program": "dft", "energy_above_hull_meV_per_atom": 0, "magnetic_order": "none"}, "notes_on_the_results": {"notes": ["By Löwdin's projections, Cu's d orbitals hold 9.77 electrons, and dxy + dx²−y² − (dxz + dyz)/2 − dz² is −0.04, with z along the axis of Vzz. These counts move charge from anions to cations, so they compare only between sites with like neighbours, and to about 0.03 electron. A positive imbalance makes Vzz more positive, but uneven p orbitals, which aren't counted, often outweigh it.", "At Li, Ba and P, a coarser mesh of k-points may change the gradient by up to a quarter, or by 0.04 × 10²¹ V/m² where it is small.", "At Li the asymmetry comes out as 0.00, and 7Li's coupling and highest NQR line as 0.014 and 0.007 MHz. Only Vzz is given as a value, and it shows only that the gradient is near zero, since in a metal so small a one may be mostly the k-mesh's noise."]}, "run_times": {"this_property": ["r²SCAN single point with electric field gradients (7 atoms, 3,200 k-points): 20 s on 16 vCPUs (Intel Xeon).", "r²SCAN single point with electric field gradients (7 atoms, 1,728 k-points): 61 s on 4 vCPUs (Intel Xeon).", "r²SCAN single point (7 atoms, 800 k-points): 30 s on 4 vCPUs (Intel Xeon).", "Together these used 11 vCPU-minutes."]}}